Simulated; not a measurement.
{"formula": "GaPoCl", "space_group": "Pnnm", "property": "effective masses", "method": {"name": "r²SCAN+rVV10 without spin–orbit coupling or phonons, as the bare bands' conductivity masses, averaged over each edge's carriers at 300 K", "program": "The DFT code and BoltzTraP2 26.3.1", "known_error": "Without spin–orbit coupling, masses in compounds of Tl, Pb, Bi, Po or At can be far off, and in our tests on two lead chalcogenides were about four times the measured ones or more."}, "notes": ["The layers lie in the ac plane.", "A carrier's mass is the harmonic mean over directions.", "The distance to the next band is the least at one k-point, among the states within 0.1 eV of the edge.", "Spin–orbit coupling on its heavy atoms can change the masses markedly.", "The remaining notes are on the crystal's structure and ground state.", "Nearly all the compounds of Po from which the hull is built are copies of like elements' compounds, so a missing competing phase is likelier than usual.", "Without spin–orbit coupling, the gap in r²SCAN+rVV10 of a compound of Pb, Bi or Po can be far wider than the real one, as it is in PbTe and Bi₂Te₃.", "With spin–orbit coupling a gap in r²SCAN+rVV10 is usually too narrow, so it needn't be nearer the real one than the gap without."], "values": {"electron_mass_mₑ": 0.23, "electron_masses_by_direction_mₑ": {"along c": 0.13, "along a": 0.3, "along b": 0.48}, "electron_mass_within_layers_mₑ": 0.18, "electron_density_of_states_mass_mₑ": 0.25, "effective_density_of_conduction_states_at_300_K_per_cm3": 3.1e+18, "conduction_bottom_at": "Γ", "distance_to_the_next_conduction_band_eV": 0.23, "hole_mass_mₑ": 0.36, "hole_masses_by_direction_mₑ": {"along c": 0.15, "along a": 0.76, "along b": 2.1}, "hole_mass_within_layers_mₑ": 0.26, "hole_density_of_states_mass_mₑ": 0.58, "effective_density_of_valence_states_at_300_K_per_cm3": 1.1e+19, "valence_top_at": "Γ", "distance_to_the_next_valence_band_eV": 0.0}, "structure": {"cell": {"a": 5.916, "b": 14.329, "c": 4.215}, "sites": [["Ga", "4g", 0.0072, 0.1879, 0], ["Po", "4g", 0.2298, 0.3536, 0], ["Cl", "4g", 0.2603, 0.0736, 0]], "relaxed_in": "r²SCAN+rVV10", "starting_structure": "a guess, made by putting other elements into another crystal's structure, with its cell estimated from like compounds, by learned potentials and a fit to DFT's volumes"}, "ground_state": {"method": "r²SCAN+rVV10", "program": "dft", "energy_above_hull_meV_per_atom": 0, "magnetic_order": "none"}, "run_times": {"this_property": ["r²SCAN+rVV10 single point with band energies, 6 runs (12 atoms, 24 k-points): from 7 s (bands at 36 k-points) to 76 s (bands at 320 k-points) on 16 vCPUs, summing to 3.3 min.", "BoltzTraP2, band interpolation and Boltzmann transport (12 atoms, 7 bands, 539 irreducible k-points): 10 s on 4 vCPUs (AMD EPYC).", "Together these used 54 vCPU-minutes."]}}